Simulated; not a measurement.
{"formula": "LaAu", "space_group": "Pnma", "property": "relaxed structure and ground state", "method": {"name": "r²SCAN+D4", "program": "dft", "in_general": "The crystal is relaxed with density functional theory in a plane-wave PAW code, using r²SCAN+D4, with spin. That is r²SCAN, a meta-GGA functional, with the D4 correction for dispersion forces. DFT starts from a learned potential's guess (PET-MAD or PET-OMat) where that lies near the starting structure, and from the starting structure too where the guess goes far. A few collinear magnetic orders are tried wherever a moment survives, and the relaxation keeps the starting symmetry unless such an order lowers it. All this is at 0 K, for perfectly ordered crystals, without zero-point energy, spin–orbit coupling or a Hubbard U. D4 adds an attraction between pairs of atoms, whose strength goes by their elements, their numbers of neighbours and their estimated charges, and a term for triples. For many elements the pairs' strength can change abruptly with the number of neighbours, which put steps of up to 40 meV per atom in the energies of their measured crystals as we scaled the cells. Such steps turned up with Be, Na, Mg, K, Ca, Cr, Mn, Fe, Co, Ni, Rb, Sr, Tc, Ru, Pd, In, Sn, Cs, Ba, Eu, Re, Os, Tl and Pb, though seldom with some of them. Smaller ones, of up to about 7 meV per atom, also turned up with some of the other elements, most often Mo and W."}, "structure": {"cell": {"a": 7.606, "b": 4.855, "c": 5.915}, "sites": [["La", "4c", 0.1869, 0.25, 0.146], ["Au", "4c", 0.0406, 0.25, 0.6512]], "relaxed_in": "r²SCAN+D4", "starting_structure": "a calculated one from the Materials Project", "before_relaxation": {"space_group": "Pnma", "cell": {"a": 7.651, "b": 4.894, "c": 5.885}, "sites": [["La", "4c", 0.1878, 0.25, 0.147], ["Au", "4c", 0.0399, 0.25, 0.6513]]}}, "values": {"volume_Å3_per_atom": 27.3, "density_g_per_cm3": 10.21, "formation_energy_eV_per_atom": -0.881, "band_gap_eV": 0.0, "magnetic_order": "none"}, "notes_on_the_results": {"notes": ["Relaxed LaAu: space group Pnma, 8 atoms in the primitive cell, 27.30 Å³ per atom, 10.21 g/cm³", "Neighbours: La has 7 Au (1 at 3.13, 3 at 3.19 and 3 at 3.21 Å) and 6 La (4 at 3.94 and 2 at 4.00 Å). Au has 2 Au at 3.08 Å and 7 La (1 at 3.13, 3 at 3.19 and 3 at 3.21 Å).", "Formation energy: −0.881 eV per atom, from double hcp La (space group P6_3/mmc) and fcc Au (space group Fm-3m).", "Magnetism: no moments. No lower state came from starting with parallel or opposed spins.", "Band gap (r²SCAN+D4): none, so it is a metal. The density of states at the Fermi level, averaged over about 0.1 eV, is 0.71 per eV per atom."]}, "run_times": {"this_calculation": ["r²SCAN+D4 single point, 10 runs (8 atoms): from 9 s (210 k-points, light settings) to 49 s (144 k-points, spin-polarised, light settings) on 4 vCPUs, summing to 3.7 min.", "r²SCAN+D4 single point, 2 runs (16 atoms, 105 k-points, spin-polarised, light settings): 25 to 26 s each on 16 vCPUs.", "r²SCAN+D4 relaxation (8 atoms, 180 k-points, 7 steps): 14 s on 16 vCPUs (Intel Xeon).", "r²SCAN+D4 single point with band energies (8 atoms, 200 k-points, bands at 180 k-points): 31 s on 16 vCPUs (Intel Xeon).", "Together these used 40 vCPU-minutes."]}}